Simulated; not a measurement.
{"formula": "C4H8Br4STe", "space_group": "P-1", "property": "orbital make-up of the electronic states", "method": {"name": "r²SCAN+rVV10, with Löwdin's projections of the states", "program": "our DFT code", "known_error": "In our tests on 61 crystals, our DFT code and VASP agreed within 0.05 eV on a centre and 1 point on a share nine times in ten, but another choice of orbitals often changes a share by 10 to 60% of itself, and typically moves a centre by 0.1 eV, or by 0.3 for an early metal's d and 0.7 for a metal's p."}, "notes": ["Our DFT code projects the states on free atoms' orbitals, made orthogonal by Löwdin's method, and our own script averages over energy, so counts and shares are approximate.", "A shell's centre is the mean energy of the middle 80% of its filled states, over all its element's atoms, and its marks are the means around their 10% and 90% points. Its count includes its share of the bonds, so a formally empty shell has one too.", "Energies are from the valence-band top, and states are counted down to −12 eV, or −17 for C 2p, Te 5s, Te 5p, S 3p and Br 4p. A shell may have gaps between its marks, so its centre is a mean and needn't be a level. Weight in a distant band can pull a mark far out, and the centre too.", "The shares of the highest filled and the lowest empty state are means over any states that are degenerate with them. Those within 0.3 eV can differ, since a flatter band nearby can outweigh that state.", "The rest of the states lies in shells that aren't named, such as most elements' outer s, or in no orbital, as between the atoms.", "These states are calculated without spin–orbit coupling, which would split Br 4p and Te 5p.", "The remaining notes are on the crystal's structure and ground state.", "In a crystal of molecules, the gap in r²SCAN+rVV10 was typically 35 to 45% narrower than by G₀W₀ in our tests.", "With spin–orbit coupling a gap in r²SCAN+rVV10 is usually too narrow, so it needn't be nearer the real one than the gap without."], "values": {"filled_shells": {"C 2p": {"electrons_per_atom": 3.2, "centre_eV": null, "lower_mark_eV": null, "upper_mark_eV": -2.5}, "H 1s": {"electrons_per_atom": 0.7, "centre_eV": -4.97, "lower_mark_eV": -9.3, "upper_mark_eV": -2.3}, "Te 5s": {"electrons_per_atom": 2.0, "centre_eV": -11.17, "lower_mark_eV": -15.5, "upper_mark_eV": -2.5}, "Te 5p": {"electrons_per_atom": 2.9, "centre_eV": null, "lower_mark_eV": null, "upper_mark_eV": -3.3}, "S 3p": {"electrons_per_atom": 4.1, "centre_eV": null, "lower_mark_eV": null, "upper_mark_eV": -0.3}, "Br 4p": {"electrons_per_atom": 5.3, "centre_eV": -1.87, "lower_mark_eV": -4.4, "upper_mark_eV": -0.9}}, "shares_within_0.3_eV_of_the_valence_band_top_percent": {"Br 4p": 47, "S 3p": 34, "Te 5s": 9, "H 1s": 5, "C 2p": 3, "Te 5p": 2, "the rest": 1}, "shares_within_0.3_eV_of_the_conduction_band_bottom_percent": {"Te 5p": 50, "Br 4p": 37, "S 3p": 4, "H 1s": 1, "C 2p": 1, "Te 5s": 1, "the rest": 7}, "shares_of_the_highest_filled_state_percent": {"Br 4p": 60, "S 3p": 22, "Te 5s": 12, "H 1s": 3, "Te 5p": 1, "C 2p": 1, "the rest": 1}, "shares_of_the_lowest_empty_state_percent": {"Te 5p": 53, "Br 4p": 35, "S 3p": 3, "H 1s": 1, "C 2p": 1, "the rest": 8}}, "structure": {"cell": {"a": 8.493, "b": 8.588, "c": 8.747, "alpha": 71.33, "beta": 86.51, "gamma": 72.56}, "sites": [["C", "2i", 0.0009, 0.1205, 0.1592], ["C", "2i", 0.0129, 0.2485, 0.2419], ["C", "2i", 0.1826, 0.8527, 0.8653], ["C", "2i", 0.2596, 0.8563, 0.7029], ["H", "2i", -0.0107, 0.3786, 0.1571], ["H", "2i", 0.0612, -0.0109, 0.2359], ["H", "2i", 0.0644, 0.1433, 0.0455], ["H", "2i", 0.1299, 0.2138, 0.3076], ["H", "2i", 0.2059, 0.9525, 0.9048], ["H", "2i", 0.2388, 0.7287, 0.9561], ["H", "2i", 0.2379, 0.9872, 0.6205], ["H", "2i", 0.3914, 0.7901, 0.7099], ["Te", "2i", 0.3567, 0.4008, 0.6876], ["S", "2i", 0.1502, 0.7517, 0.6106], ["Br", "2i", 0.085, 0.325, 0.6935], ["Br", "2i", 0.3516, 0.4813, 0.3374], ["Br", "2i", 0.3515, 0.3654, 0.9902], ["Br", "2i", 0.453, 0.9138, 0.2735]], "relaxed_in": "r²SCAN+rVV10", "starting_structure": "a measured one from the Crystallography Open Database"}, "ground_state": {"method": "r²SCAN+rVV10", "program": "our DFT code", "energy_above_hull_meV_per_atom": 19, "magnetic_order": "none"}, "notes_on_the_results": {"notes": ["Part of C 2p lies far down, among the s bands, which pull its lower mark down to −10.0 eV, and can pull its centre too, which comes out at −4.85 eV, so neither is given as a value.", "Part of Te 5p lies far down, among the s bands, which pull its lower mark down to −11.8 eV, and can pull its centre too, which comes out at −4.99 eV, so neither is given as a value.", "Part of S 3p lies far down, among the s bands, which pull its lower mark down to −8.6 eV, and can pull its centre too, which comes out at −3.00 eV, so neither is given as a value."]}, "run_times": {"this_property": ["Our DFT code, r²SCAN+rVV10 single point with density of states (36 atoms, 36 k-points, 7×7×7 k-mesh for the density of states): 86 s on 16 vCPUs (AMD EPYC)."]}}